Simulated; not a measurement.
{"material": "amorphous SiO₂/largely crystalline HfO₂ with an oxide layer of Y", "family": "dipole layers between amorphous silica and largely crystalline hafnia", "design": {"dopant": "Y", "codopant": null, "share": 50}, "added_cations_1e14_per_cm2": {"Y": 7.26}, "method": "Learned potentials made this structure. NEP89 quenched the two films, and PET-MAD relaxed them, and then, with every mass set to 25 u, melted the middle of the stack at 5000 K, held it at 3200 K for 4.5 ps, cooled it to 1400 K in 9 ps and then to 100 K, and relaxed it. r²SCAN at 500 eV (PAW, Γ point, dipole correction) then relaxed it for up to 12 steps, towards 0.12 eV/Å. Atoms tagged 0 stayed where the potentials put them, and those tagged 2 moved as one body. The undoped stacks' and crystalline oxides' values were calculated beforehand in the DFT code, with the same PAW files. A threshold shift is the vacuum step of a blank, which is the same stack with a layer of HfO₂, less this stack's.", "check_against_measurements": "This method missed its check: for six elements, differences between mean shifts were 0.32 V off, where 0.25 was allowed and predicting no change gives 0.44. That supports a large change's direction, and not its size. The other quantities are unchecked. Measured with Y alone, in other stacks: −0.14 V for 0.1 nm of its oxide, and −0.22 V for 0.7 nm (Zheng et al., IEEE Transactions on Electron Devices, 2022).", "limits": "There is no silicon channel, gate metal or fixed charge, and the layer was put at the interface by hand. The potentials have no explicit long-range electrostatics. PET-MAD's energies favour large dipoles more than r²SCAN's do, so it probably exaggerates differences between layers. The slab's free faces can set its gap. The melt's height is fixed by an assumed volume for each oxide, which the added thickness mostly repeats.", "note": "This is one small glass. Its step scatters from glass to glass by 0.6 to 1.2 V, depending on the layer, so only the mean of many is a prediction. A state's shares are as the DFT code divides it among the atoms, and another division would give other shares.", "zero_of_the_shifts": "The blank only adds HfO₂ to HfO₂, which should shift nothing, yet its vacuum step lies 0.26 ± 0.05 V from that of the stack with no layer, for an unknown cause. So the zero of these shifts is unsure by about that much, and those from the blank were mostly more negative than the measured ones.", "threshold_shift_of_all_cells_V": {"mean": -0.468, "standard_error": 0.07, "cells": 128, "mean_from_the_stack_with_no_layer": -0.203}, "r2SCAN": {"vacuum_step_hafnia_less_silica_eV": -1.454, "slab_gap_eV": 4.138, "highest_filled_state_shares": {"O": 0.94, "Si": 0.01, "Hf": 0.03, "Y": 0.02}, "lowest_empty_state_shares": {"O": 0.39, "Si": 0.0, "Hf": 0.61, "Y": 0.0}, "threshold_shift_V": -0.168, "largest_force_left_eV_per_angstrom": 0.092, "dopants": {"Y": {"effective_coordination_number": 4.92, "oxygen_bond_angstrom": 2.231, "share_of_its_oxygens_on_Si": 0.42, "share_of_its_oxygens_on_Hf": 0.58}}, "Si_O_Si_bridges": 41, "oxygens_on_one_Si": 15, "O_O_bonds": 0}, "structure_from_the_learned_potentials": {"cell_angstrom": [10.5, 10.5, 29.0], "elements": "O Si O Si O O O Si Si Si Si O O O O O O O Si O O O O O O O O Si Si O O O Si Si Si Si O O O O O Si O Si Si O O Si O O O Si Si Si O O Si O O O O O O O O O O Si Si O O Si O O O O Hf O Hf O Hf O O O O O O O Hf O O O O Hf O Hf Hf Hf Hf Hf O O O O O O O O Hf Hf O O O O O O O O Hf Hf O O Hf O Hf O O Hf O Hf O Hf O O Hf O Hf O Hf Hf O Hf O O O O Y O O O Y O Y O O O O O Y Y O Y Y Y", "tags": "11100011011101111000110011011101001011001111000111100000000100000100000112211211111112122112122122112222121111211122211212222222211211212212112211111111111111111111", "positions_angstrom": [[7.848, 4.765, 13.535], [6.518, 9.86, 18.506], [6.255, 2.319, 9.888], [8.991, 2.382, 6.297], [5.299, 9.043, 7.196], [9.316, 6.219, 5.211], [2.094, 0.95, 13.111], [8.831, 1.118, 11.523], [4.609, 7.704, 7.779], [0.574, 5.154, 10.442], [5.145, 1.691, 10.98], [1.876, 0.161, 10.444], [9.418, 9.768, 7.558], [10.441, 1.194, 11.883], [6.941, 5.611, 9.615], [1.01, 6.663, 11.009], [4.295, 5.148, 9.598], [3.86, 3.095, 8.084], [1.38, 1.75, 6.656], [6.755, 5.609, 5.203], [2.809, 1.194, 17.626], [4.963, 7.612, 9.37], [10.026, 8.776, 5.21], [5.055, 3.831, 5.944], [5.127, 2.587, 12.335], [8.643, 1.173, 9.909], [8.08, 2.36, 7.65], [5.471, 6.184, 10.068], [8.022, 3.142, 13.574], [9.228, 7.458, 11.976], [10.437, 7.407, 7.408], [8.185, 2.495, 12.095], [5.292, 5.45, 5.877], [2.692, 6.386, 6.228], [2.753, 1.018, 9.397], [8.342, 5.941, 8.836], [5.639, 6.624, 11.63], [9.702, 5.438, 9.562], [0.071, 2.704, 6.569], [8.96, 0.892, 5.592], [1.802, 4.434, 9.607], [1.267, 0.181, 11.952], [0.167, 4.285, 11.738], [0.06, 8.0, 11.255], [9.948, 10.167, 6.06], [8.339, 5.241, 7.396], [8.464, 3.611, 5.378], [7.412, 1.612, 8.958], [5.462, 0.141, 11.326], [0.835, 9.116, 12.191], [7.76, 2.662, 16.92], [4.161, 2.634, 6.562], [5.199, 0.071, 7.711], [8.218, 5.172, 5.777], [0.951, 0.298, 6.057], [2.693, 2.35, 5.89], [10.4, 7.28, 5.777], [2.547, 5.174, 7.321], [3.906, 0.121, 8.689], [10.303, 8.702, 9.807], [8.208, 7.57, 8.677], [5.4, 6.366, 7.244], [3.919, 6.022, 5.193], [6.625, 0.3, 8.418], [1.715, 1.569, 8.219], [3.629, 1.99, 10.376], [4.995, 1.237, 6.585], [9.597, 8.398, 8.408], [3.162, 4.442, 8.648], [3.12, 7.67, 7.122], [1.366, 6.71, 5.376], [5.174, 2.576, 13.97], [7.434, 8.365, 18.871], [1.786, 9.734, 23.802], [1.787, 6.236, 23.807], [8.148, 2.869, 19.721], [4.073, 4.456, 19.605], [1.785, 2.734, 23.803], [3.904, 8.026, 19.76], [8.191, 5.951, 19.227], [3.848, 0.943, 19.492], [0.018, 7.796, 18.082], [2.819, 2.75, 19.645], [0.06, 6.24, 20.167], [6.84, 6.653, 16.373], [4.191, 4.487, 21.793], [6.543, 8.251, 14.035], [9.441, 4.492, 21.792], [2.937, 7.985, 23.378], [2.878, 9.692, 19.639], [7.743, 0.45, 18.827], [9.445, 7.984, 21.794], [1.874, 6.808, 16.537], [2.934, 0.985, 23.375], [6.712, 0.987, 21.99], [7.794, 8.26, 15.629], [0.351, 9.734, 22.273], [5.602, 6.236, 22.277], [1.331, 6.164, 18.31], [9.297, 7.912, 19.624], [9.438, 0.991, 21.79], [1.466, 4.487, 21.988], [9.478, 9.738, 23.741], [9.476, 2.739, 23.743], [5.665, 4.444, 18.245], [9.479, 6.236, 23.749], [10.425, 1.531, 17.943], [9.506, 7.384, 15.011], [2.568, 0.89, 15.551], [9.436, 4.426, 19.714], [6.716, 4.488, 21.987], [4.338, 1.45, 14.738], [0.184, 4.491, 18.112], [2.77, 6.335, 19.724], [4.188, 0.986, 21.793], [7.038, 6.236, 23.806], [4.228, 9.737, 23.751], [5.433, 0.848, 18.22], [6.639, 2.526, 18.427], [8.183, 0.987, 23.375], [10.146, 9.734, 20.097], [4.228, 6.234, 23.746], [8.188, 7.985, 23.377], [1.471, 7.986, 21.987], [2.934, 4.484, 23.377], [7.035, 2.738, 23.804], [6.718, 7.985, 21.989], [5.598, 2.737, 22.277], [7.037, 9.735, 23.804], [9.471, 1.11, 19.657], [4.701, 7.525, 18.0], [5.599, 9.735, 22.278], [0.183, 2.756, 20.187], [5.35, 6.245, 20.163], [0.348, 2.737, 22.274], [4.164, 6.641, 14.783], [8.185, 4.487, 23.376], [1.462, 0.986, 21.986], [1.58, 2.8, 17.971], [0.35, 6.237, 22.277], [5.273, 2.737, 20.152], [6.439, 6.387, 18.326], [4.193, 7.992, 21.796], [4.225, 2.736, 23.745], [2.766, 9.432, 15.844], [2.808, 4.568, 17.849], [0.567, 8.711, 16.051], [8.99, 9.668, 16.301], [0.638, 0.4, 15.359], [4.673, 4.071, 14.386], [5.828, 5.906, 13.74], [5.494, 9.609, 19.919], [0.877, 2.905, 13.381], [8.241, 10.285, 12.161], [6.777, 2.417, 14.317], [9.416, 2.784, 14.344], [1.813, 2.867, 15.853], [1.182, 4.954, 14.107], [9.83, 5.887, 13.432], [9.232, 1.3, 16.087], [6.341, 9.404, 16.895], [2.819, 5.044, 15.495], [4.541, 8.33, 15.976], [6.654, 8.96, 11.89]]}, "structure_after_r2SCAN": {"cell_angstrom": [10.5, 10.5, 29.0], "elements": "O Si O Si O O O Si Si Si Si O O O O O O O Si O O O O O O O O Si Si O O O Si Si Si Si O O O O O Si O Si Si O O Si O O O Si Si Si O O Si O O O O O O O O O O Si Si O O Si O O O O Hf O Hf O Hf O O O O O O O Hf O O O O Hf O Hf Hf Hf Hf Hf O O O O O O O O Hf Hf O O O O O O O O Hf Hf O O Hf O Hf O O Hf O Hf O Hf O O Hf O Hf O Hf Hf O Hf O O O O Y O O O Y O Y O O O O O Y Y O Y Y Y", "tags": "11100011011101111000110011011101001011001111000111100000000100000100000112211211111112122112122122112222121111211122211212222222211211212212112211111111111111111111", "positions_angstrom": [[7.769, 4.699, 13.277], [6.421, 9.845, 18.13], [6.258, 2.341, 9.835], [8.991, 2.382, 6.297], [5.299, 9.043, 7.196], [9.316, 6.219, 5.211], [2.162, 0.901, 12.977], [8.848, 1.003, 11.418], [4.609, 7.704, 7.779], [0.57, 5.116, 10.385], [5.14, 1.732, 10.921], [1.894, 0.09, 10.385], [9.418, 9.768, 7.558], [10.446, 1.09, 11.817], [6.943, 5.586, 9.594], [1.047, 6.606, 10.962], [4.287, 5.152, 9.593], [3.86, 3.095, 8.084], [1.38, 1.75, 6.656], [6.755, 5.609, 5.203], [2.687, 1.147, 17.309], [4.979, 7.613, 9.366], [10.026, 8.776, 5.21], [5.055, 3.831, 5.944], [5.151, 2.654, 12.258], [8.675, 1.105, 9.814], [8.08, 2.36, 7.65], [5.48, 6.167, 10.045], [8.004, 3.104, 13.372], [9.25, 7.373, 11.887], [10.437, 7.407, 7.408], [8.176, 2.377, 11.946], [5.292, 5.45, 5.877], [2.692, 6.386, 6.228], [2.75, 1.012, 9.38], [8.342, 5.941, 8.836], [5.657, 6.615, 11.587], [9.719, 5.45, 9.511], [0.071, 2.704, 6.569], [8.96, 0.892, 5.592], [1.804, 4.393, 9.583], [1.282, 0.102, 11.881], [0.1, 4.203, 11.614], [0.09, 7.933, 11.215], [9.948, 10.167, 6.06], [8.339, 5.241, 7.396], [8.464, 3.611, 5.378], [7.418, 1.607, 8.935], [5.44, 0.185, 11.256], [0.869, 9.04, 12.172], [7.783, 2.774, 16.677], [4.161, 2.634, 6.562], [5.199, 0.071, 7.711], [8.218, 5.172, 5.777], [0.951, 0.298, 6.057], [2.693, 2.35, 5.89], [10.4, 7.28, 5.777], [2.547, 5.174, 7.321], [3.906, 0.121, 8.689], [10.338, 8.684, 9.792], [8.208, 7.57, 8.677], [5.4, 6.366, 7.244], [3.919, 6.022, 5.193], [6.625, 0.3, 8.418], [1.715, 1.569, 8.219], [3.602, 2.005, 10.358], [4.995, 1.237, 6.585], [9.597, 8.398, 8.408], [3.162, 4.442, 8.648], [3.12, 7.67, 7.122], [1.366, 6.71, 5.376], [5.219, 2.53, 13.89], [7.34, 8.338, 18.461], [1.666, 9.703, 23.395], [1.666, 6.205, 23.399], [8.025, 2.822, 19.418], [3.958, 4.428, 19.22], [1.664, 2.703, 23.395], [3.81, 7.996, 19.345], [8.082, 5.917, 18.794], [3.75, 0.91, 19.108], [-0.089, 7.779, 17.709], [2.719, 2.721, 19.295], [-0.069, 6.194, 19.765], [6.723, 6.573, 15.951], [4.071, 4.456, 21.386], [6.429, 8.308, 13.816], [9.32, 4.461, 21.384], [2.816, 7.954, 22.971], [2.786, 9.658, 19.266], [7.648, 0.435, 18.421], [9.324, 7.953, 21.386], [1.763, 6.788, 16.191], [2.813, 0.954, 22.968], [6.591, 0.956, 21.582], [7.719, 8.262, 15.357], [0.23, 9.703, 21.866], [5.481, 6.205, 21.87], [1.202, 6.138, 17.939], [9.185, 7.874, 19.233], [9.317, 0.96, 21.383], [1.346, 4.456, 21.581], [9.357, 9.707, 23.334], [9.355, 2.708, 23.335], [5.538, 4.414, 17.849], [9.358, 6.205, 23.341], [10.333, 1.489, 17.574], [9.404, 7.319, 14.792], [2.496, 0.854, 15.223], [9.303, 4.384, 19.298], [6.595, 4.457, 21.58], [4.377, 1.362, 14.581], [0.071, 4.455, 17.709], [2.654, 6.338, 19.339], [4.067, 0.955, 21.385], [6.918, 6.205, 23.398], [4.108, 9.706, 23.343], [5.343, 0.829, 17.835], [6.547, 2.512, 18.074], [8.062, 0.956, 22.967], [10.028, 9.7, 19.701], [4.108, 6.203, 23.339], [8.067, 7.954, 22.97], [1.35, 7.955, 21.579], [2.813, 4.453, 22.969], [6.914, 2.707, 23.396], [6.598, 7.954, 21.581], [5.477, 2.706, 21.869], [6.916, 9.704, 23.396], [9.362, 1.075, 19.27], [4.62, 7.518, 17.579], [5.478, 9.704, 21.87], [0.084, 2.734, 19.77], [5.245, 6.219, 19.751], [0.228, 2.706, 21.866], [4.07, 6.643, 14.464], [8.065, 4.456, 22.969], [1.342, 0.954, 21.579], [1.472, 2.77, 17.645], [0.23, 6.206, 21.87], [5.169, 2.714, 19.755], [6.32, 6.334, 17.917], [4.072, 7.961, 21.388], [4.104, 2.705, 23.338], [2.654, 9.403, 15.504], [2.69, 4.542, 17.522], [0.477, 8.704, 15.69], [8.924, 9.667, 15.969], [0.536, 0.431, 15.013], [4.772, 4.015, 14.39], [5.863, 5.877, 13.692], [5.408, 9.585, 19.525], [0.892, 2.873, 13.24], [8.246, 10.162, 12.019], [6.835, 2.299, 14.173], [9.417, 2.885, 14.148], [1.782, 2.84, 15.524], [1.193, 4.933, 13.87], [9.779, 5.766, 13.306], [9.119, 1.3, 15.761], [6.258, 9.393, 16.53], [2.811, 5.042, 15.236], [4.475, 8.383, 15.555], [6.558, 8.939, 11.703]]}, "run_times": ["melt and quench of 2 cells with the learned potential PET-MAD, 64 runs (164 atoms): 2,638 to 8,267 s each on 4 vCPUs (AMD EPYC, Intel Xeon).", "r²SCAN relaxation, 128 runs (164 atoms): 107 to 719 s each on 16 vCPUs (AMD EPYC, Intel Xeon).", "HSE06 single point, 4 runs (164 atoms): 399 to 619 s each on 16 vCPUs (AMD EPYC, Intel Xeon)."]}